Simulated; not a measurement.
{"formula": "C15H13N3O2", "space_group": "P-1", "property": "orbital make-up of the electronic states", "method": {"name": "r²SCAN+rVV10, with Löwdin's projections of the states", "program": "our DFT code", "known_error": "In our tests on 61 crystals, our DFT code and VASP agreed within 0.05 eV on a centre and 1 point on a share nine times in ten, but another choice of orbitals often changes a share by 10 to 60% of itself, and typically moves a centre by 0.1 eV, or by 0.3 for an early metal's d and 0.7 for a metal's p."}, "notes": ["Our DFT code projects the states on free atoms' orbitals, made orthogonal by Löwdin's method, and our own script averages over energy, so counts and shares are approximate.", "A shell's centre is the mean energy of the middle 80% of its filled states, over all its element's atoms, and its marks are the means around their 10% and 90% points. Its count includes its share of the bonds, so a formally empty shell has one too.", "Energies are from the valence-band top, and states are counted down to −12 eV. A shell may have gaps between its marks, so its centre is a mean and needn't be a level. Weight in a distant band can pull a mark far out, and the centre too.", "The shares of the highest filled and the lowest empty state are means over any states that are degenerate with them. Those within 0.3 eV can differ, since a flatter band nearby can outweigh that state.", "The rest of the states lies in shells that aren't named, such as most elements' outer s, or in no orbital, as between the atoms.", "The remaining notes are on the crystal's structure and ground state.", "In a crystal of molecules, the gap in r²SCAN+rVV10 was typically 35 to 45% narrower than by G₀W₀ in our tests."], "caution": "Some of these results are doubtful; see the notes after them.", "values": {"filled_shells": {"C 2p": {"electrons_per_atom": 2.7, "centre_eV": -5.41, "lower_mark_eV": -9.8, "upper_mark_eV": -1.5}, "H 1s": {"electrons_per_atom": 0.7, "centre_eV": -6.22, "lower_mark_eV": -10.1, "upper_mark_eV": -3.7}, "O 2p": {"electrons_per_atom": 4.3, "centre_eV": -5.14, "lower_mark_eV": -9.0, "upper_mark_eV": -2.5}, "N 2p": {"electrons_per_atom": 3.5, "centre_eV": -5.18, "lower_mark_eV": -10.2, "upper_mark_eV": -1.1}}, "shares_within_0.3_eV_of_the_valence_band_top_percent": {"C 2p": 54, "N 2p": 41, "H 1s": 3, "O 2p": 1, "the rest": 2}, "shares_within_0.3_eV_of_the_conduction_band_bottom_percent": {"C 2p": 81, "O 2p": 9, "N 2p": 3, "H 1s": 1, "the rest": 6}, "shares_of_the_highest_filled_state_percent": {"C 2p": 52, "N 2p": 42, "H 1s": 3, "O 2p": 1, "the rest": 2}, "shares_of_the_lowest_empty_state_percent": {"C 2p": 78, "O 2p": 13, "N 2p": 3, "H 1s": 1, "the rest": 5}}, "structure": {"cell": {"a": 6.506, "b": 8.821, "c": 11.244, "alpha": 103.58, "beta": 102.76, "gamma": 93.43}, "sites": [["C", "2i", 0.0089, 0.4565, 0.2992], ["C", "2i", 0.1402, 0.7668, 0.8735], ["C", "2i", 0.2043, 0.0106, 0.881], ["C", "2i", 0.2306, 0.7718, 0.1001], ["C", "2i", 0.2288, 0.1537, 0.8511], ["C", "2i", 0.2407, 0.8956, 0.4136], ["C", "2i", 0.2514, 0.0051, 0.008], ["C", "2i", 0.2784, 0.8507, 0.5264], ["C", "2i", 0.3002, 0.2886, 0.9492], ["C", "2i", 0.3208, 0.1383, 0.1064], ["C", "2i", 0.34, 0.8256, 0.3213], ["C", "2i", 0.3445, 0.2809, 0.0746], ["C", "2i", 0.4169, 0.7398, 0.5458], ["C", "2i", 0.4804, 0.7161, 0.3392], ["C", "2i", 0.4803, 0.3254, 0.5468], ["H", "2i", 0.0326, 0.5836, 0.3158], ["H", "2i", 0.0563, 0.5546, 0.8966], ["H", "2i", 0.0924, 0.5757, 0.6431], ["H", "2i", 0.1626, 0.4141, 0.3271], ["H", "2i", 0.1376, 0.9842, 0.3962], ["H", "2i", 0.1922, 0.1586, 0.7533], ["H", "2i", 0.2007, 0.9001, 0.6], ["H", "2i", 0.3204, 0.402, 0.9288], ["H", "2i", 0.3539, 0.1326, 0.2034], ["H", "2i", 0.37, 0.4101, 0.5312], ["H", "2i", 0.3963, 0.3884, 0.149], ["H", "2i", 0.4442, 0.705, 0.6337], ["H", "2i", 0.4447, 0.3362, 0.7348], ["O", "2i", 0.1882, 0.6323, 0.0863], ["O", "2i", 0.303, 0.8783, 0.2116], ["N", "2i", 0.09, 0.6108, 0.8332], ["N", "2i", 0.1355, 0.863, 0.8004], ["N", "2i", 0.2102, 0.8445, 0.003]], "relaxed_in": "r²SCAN+rVV10", "starting_structure": "a measured one from the Crystallography Open Database"}, "ground_state": {"method": "r²SCAN+rVV10", "program": "our DFT code", "energy_above_hull_meV_per_atom": 199, "magnetic_order": "none"}, "notes_on_the_results": {"notes": ["What a shell has below the lowest energy that is counted, as in the 2s bands of N, O and F, is left out, so its count can be short. That limit may run through a band here, so the marks and centres of H 1s and N 2p may depend on it."]}, "run_times": {"this_property": ["Our DFT code, r²SCAN+rVV10 single point with density of states (66 atoms, 36 k-points, 378-point k-mesh for the density of states): 2.3 min on 16 vCPUs (AMD EPYC)."]}}